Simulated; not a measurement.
{"formula": "Ta2WTe4Se2", "space_group": "P3m1", "property": "orbital make-up of the electronic states", "method": {"name": "r²SCAN+rVV10, with Löwdin's projections of the states", "program": "our DFT code", "known_error": "In our tests on 61 crystals, our DFT code and VASP agreed within 0.05 eV on a centre and 1 point on a share nine times in ten, but another choice of orbitals often changes a share by 10 to 60% of itself, and typically moves a centre by 0.1 eV, or by 0.3 for an early metal's d and 0.7 for a metal's p."}, "notes": ["Our DFT code projects the states on free atoms' orbitals, made orthogonal by Löwdin's method, and our own script averages over energy, so counts and shares are approximate.", "A shell's centre is the mean energy of the middle 80% of its filled states, over all its element's atoms, and its marks are the means around their 10% and 90% points. Its count includes its share of the bonds, so a formally empty shell has one too.", "Energies are from the Fermi level, and states are counted down to −17 eV. A shell may have gaps between its marks, so its centre is a mean and needn't be a level. Weight in a distant band can pull a mark far out, and the centre too.", "Densities of states are of both spins, and are converged to about 5%, except beside narrow peaks and in dips. Those at the Fermi level are averaged over about 0.1 eV, so beside a steep edge they take in its tail.", "The rest of the states lies in shells that aren't named, such as most elements' outer s, or in no orbital, as between the atoms. Most metals' empty p shells aren't projected on, so their neighbours' counts and shares take in part of that weight.", "The remaining notes are on the crystal's structure and ground state.", "The magnetic orders were compared without spin–orbit coupling, which is strong on Ta, and can change which is lowest.", "r²SCAN+rVV10 can give a metal moments that are too large, or that the real one lacks, and can choose the wrong order."], "caution": "The crystal's structure or ground state is in some doubt; see the notes after the results.", "values": {"filled_shells": {"Ta 5d": {"electrons_per_atom": 4.1, "centre_eV": -2.33, "lower_mark_eV": -7.2, "upper_mark_eV": -0.3}, "W 5d": {"electrons_per_atom": 4.9, "centre_eV": -3.24, "lower_mark_eV": null, "upper_mark_eV": -1.1}, "Te 5s": {"electrons_per_atom": 1.8, "centre_eV": -11.13, "lower_mark_eV": -12.4, "upper_mark_eV": -6.6}, "Te 5p": {"electrons_per_atom": 4.2, "centre_eV": -2.87, "lower_mark_eV": -5.2, "upper_mark_eV": -0.8}, "Se 4p": {"electrons_per_atom": 4.3, "centre_eV": -3.91, "lower_mark_eV": -6.0, "upper_mark_eV": -1.9}}, "states_at_the_fermi_level_per_eV_per_atom": 0.28, "mean_states_per_eV_per_atom_in_ranges_from_the_fermi_level": {"−1.5 to 0 eV": 0.69, "−0.3 to 0 eV": 0.58, "0 to 0.3 eV": 0.26, "0 to 1.5 eV": 0.3}, "shares_at_the_fermi_level_percent": {"Ta 5d": 59, "Te 5p": 30, "W 5d": 3, "Se 4p": 1, "Te 5s": 1, "the rest": 7}, "states_at_the_fermi_level_per_eV_per_atom_of_its_element": {"Ta 5d": 0.73, "W 5d": 0.063, "Te 5s": 0.005, "Te 5p": 0.19, "Se 4p": 0.017}}, "structure": {"cell": {"a": 3.54, "c": 21.415}, "sites": [["Ta", "1a", 0, 0, 0], ["Ta", "1b", "1/3", "2/3", 0.3352], ["W", "1a", 0, 0, 0.6524], ["Te", "1a", 0, 0, 0.2478], ["Te", "1a", 0, 0, 0.4229], ["Te", "1b", "1/3", "2/3", 0.0874], ["Te", "1b", "1/3", "2/3", 0.9123], ["Se", "1b", "1/3", "2/3", 0.5782], ["Se", "1b", "1/3", "2/3", 0.7266]], "relaxed_in": "r²SCAN+rVV10", "starting_structure": "a calculated one from the Alexandria database"}, "ground_state": {"method": "r²SCAN+rVV10", "program": "our DFT code", "energy_above_hull_meV_per_atom": 105, "magnetic_order": "ferrimagnetic", "kind_of_order_is_decided_in_this_method": false}, "notes_on_the_results": {"notes": ["Part of W 5d lies far down, among the s bands, which pull its lower mark down to −7.7 eV, so that isn't given as a value.", "Within 1.5 eV of the Fermi level the density of states, per eV and atom and averaged over about 0.1 eV, is highest (1.02) at −1.25 eV. Within 1.5 eV of the Fermi level it is lowest (0.17) at +0.75 eV.", "These states are calculated without spin–orbit coupling, which would split Se 4p, Ta 5d, Te 5p and W 5d.", "The remaining notes are on the crystal's structure and ground state.", "The magnetic order is undecided, since the lowest states are too close to rank with confidence. Its opposed Ta moments are equal, as in an antiferromagnet, and it counts as ferrimagnetic only because no symmetry relates their sites.", "Spin–orbit coupling takes the ground state's density of states at the Fermi level from 0.28 to 0.53 per eV per atom. So large a change may come from a sharp peak, and is then unreliable.", "Spin–orbit coupling takes the ground state's largest spin moment from 0.39 to 0.24 μB."]}, "run_times": {"this_property": ["Our DFT code, r²SCAN+rVV10 single point with density of states (9 atoms, 432 k-points, 1,323-point k-mesh for the density of states, spin-polarised): 1.8 min on 16 vCPUs (AMD EPYC)."]}}